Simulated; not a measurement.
{"formula": "Co21Ga2B6", "space_group": "Fm-3m", "property": "phonon spectrum", "method": {"name": "harmonic phonons by finite displacements in r²SCAN", "program": "The DFT code for the forces and phonopy 4.13 for the interpolation, with our own scripts for the force constants and sums", "known_error": "In our tests on crystals that r²SCAN makes magnetic metals, the highest optical frequency at Γ, without any longitudinal shift, was typically 4% from the measured one and at worst 19% (12 crystals), but it gave a stable ferromagnet (hcp Co) a large imaginary mode in two programs."}, "notes": ["The force constants are from frozen waves at 3 distinct wavevectors, on a superlattice that is at least 14 Å across.", "The electrons are smeared by 0.15 eV, which weakens any anomaly that comes from the Fermi surface.", "The sums over the modes are given whether or not the crystal survives to each temperature, and leave out anharmonicity, thermal expansion, the electrons' part and the spins' part.", "The k-points can move a metal's low modes far: in our tests a denser mesh raised one by half in one metal, and made a large imaginary one real in another.", "An instability that the Fermi surface causes between the calculated wavevectors could be missed, as could a weak one to a uniform strain.", "The Debye temperature is that of a Debye spectrum with the same mean frequency, and can lie far from the usual one, which rests on the sound waves.", "The dispersion's lines are in the reciprocal axes of the conventional cell, and run from Γ up to the wave that doubles the primitive cell. A point with * is interpolated, which is least sure for the lowest branches, and can make a real mode imaginary.", "The remaining notes are on the crystal's structure and ground state.", "r²SCAN puts the magnetic metals Cr, Fe and Co too low in energy beside many of their compounds, so one that has been made can seem unstable, most of all where that element is among its competing phases.", "r²SCAN can give a metal moments that are too large, or that the real one lacks, and can choose the wrong order."], "values": {"has_imaginary_modes": false, "highest_frequency_cm-1": 577, "optical_frequencies_at_gamma_cm-1": [90, 90, 90, 106, 106, 106, 113, 113, 113, 131, 131, 140, 140, 140, 165, 165, 165, 170, 170, 170, 180, 180, 181, 181, 181, 183, 183, 183, 185, 208, 208, 208, 210, 215, 215, 215, 215, 228, 228, 228, 237, 237, 237, 238, 238, 238, 258, 258, 260, 260, 260, 265, 265, 265, 266, 266, 266, 272, 272, 272, 279, 298, 298, 298, 307, 307, 432, 432, 432, 477, 495, 495, 523, 523, 523, 555, 555, 555, 570, 570, 570, 576, 576, 576], "frequencies_at_zone_boundary_cm-1": {"L": [56, 71, 71, 78, 78, 89, 89, 118, 122, 122, 122, 139, 139, 142, 142, 142, 149, 149, 159, 160, 167, 169, 169, 173, 173, 185, 192, 194, 194, 196, 199, 199, 203, 203, 204, 208, 208, 209, 210, 215, 223, 223, 225, 225, 226, 226, 235, 241, 241, 241, 241, 252, 259, 259, 260, 260, 261, 267, 272, 272, 272, 274, 274, 278, 294, 301, 301, 304, 304, 451, 469, 479, 479, 483, 483, 526, 540, 543, 543, 546, 546, 561, 561, 567, 570, 570, 577], "X": [66, 88, 88, 88, 88, 92, 107, 107, 122, 123, 123, 135, 135, 142, 143, 143, 146, 146, 151, 161, 170, 170, 173, 184, 190, 190, 192, 194, 195, 197, 197, 197, 199, 202, 205, 205, 210, 212, 216, 217, 217, 219, 219, 222, 222, 229, 230, 241, 241, 242, 244, 244, 247, 253, 253, 254, 262, 269, 269, 272, 279, 279, 283, 285, 290, 295, 295, 295, 317, 449, 470, 475, 475, 495, 495, 519, 527, 542, 542, 553, 553, 559, 559, 566, 568, 568, 570]}, "dispersion_cm-1": {"(ζ, 0, 0)": {"ζ = 0": [0, 0, 0, 90, 90, 90, 106, 106, 106, 113, 113, 113, 131, 131, 140, 140, 140, 165, 165, 165, 171, 171, 171, 180, 180, 181, 181, 181, 183, 183, 183, 185, 208, 208, 208, 210, 215, 215, 215, 215, 228, 228, 228, 237, 237, 237, 238, 238, 238, 258, 258, 260, 260, 260, 265, 265, 265, 266, 266, 266, 272, 272, 272, 279, 298, 298, 298, 307, 307, 432, 432, 432, 477, 495, 495, 523, 523, 523, 555, 555, 555, 570, 570, 570, 576, 576, 576], "ζ = 1/2*": [54, 54, 77, 86, 86, 90, 102, 103, 103, 121, 122, 122, 137, 142, 142, 142, 142, 155, 155, 155, 166, 166, 168, 181, 183, 185, 189, 189, 190, 193, 193, 196, 202, 202, 209, 213, 213, 215, 215, 216, 217, 222, 227, 227, 231, 231, 239, 239, 242, 243, 252, 252, 256, 259, 259, 259, 259, 270, 270, 270, 273, 273, 277, 283, 295, 296, 296, 299, 312, 448, 455, 455, 466, 494, 495, 521, 532, 532, 543, 556, 556, 564, 564, 570, 571, 574, 574], "ζ = 1": [66, 88, 88, 88, 88, 92, 107, 107, 122, 123, 123, 135, 135, 142, 143, 143, 146, 146, 151, 161, 170, 170, 173, 184, 190, 190, 192, 194, 195, 197, 197, 197, 199, 202, 205, 205, 210, 212, 216, 217, 217, 219, 219, 222, 222, 229, 230, 241, 241, 242, 244, 244, 247, 253, 253, 254, 262, 269, 269, 272, 279, 279, 283, 285, 290, 295, 295, 295, 317, 449, 470, 475, 475, 495, 495, 519, 527, 542, 542, 553, 553, 559, 559, 566, 568, 568, 570]}, "(ζ, ζ, 0)": {"ζ = 0": [0, 0, 0, 90, 90, 90, 106, 106, 106, 113, 113, 113, 131, 131, 140, 140, 140, 165, 165, 165, 171, 171, 171, 180, 180, 181, 181, 181, 183, 183, 183, 185, 208, 208, 208, 210, 215, 215, 215, 215, 228, 228, 228, 237, 237, 237, 238, 238, 238, 258, 258, 260, 260, 260, 265, 265, 265, 266, 266, 266, 272, 272, 272, 279, 298, 298, 298, 307, 307, 432, 432, 432, 477, 495, 495, 523, 523, 523, 555, 555, 555, 570, 570, 570, 576, 576, 576], "ζ = 1/2*": [59, 65, 73, 82, 91, 93, 95, 116, 119, 119, 121, 124, 140, 141, 142, 142, 148, 150, 151, 156, 165, 174, 175, 180, 181, 182, 190, 191, 194, 194, 199, 200, 202, 205, 207, 207, 209, 211, 213, 217, 218, 224, 225, 226, 226, 230, 237, 238, 238, 240, 246, 250, 252, 253, 257, 260, 264, 270, 271, 272, 274, 275, 277, 279, 294, 294, 299, 306, 308, 449, 467, 471, 474, 487, 492, 525, 534, 538, 541, 550, 555, 562, 563, 564, 566, 574, 575], "ζ = 1": [66, 88, 88, 88, 88, 92, 107, 107, 122, 123, 123, 135, 135, 142, 143, 143, 146, 146, 151, 161, 170, 170, 173, 184, 190, 190, 192, 194, 195, 197, 197, 197, 199, 202, 205, 205, 210, 212, 216, 217, 217, 219, 219, 222, 222, 229, 230, 241, 241, 242, 244, 244, 247, 253, 253, 254, 262, 269, 269, 272, 279, 279, 283, 285, 290, 295, 295, 295, 317, 449, 470, 475, 475, 495, 495, 519, 527, 542, 542, 553, 553, 559, 559, 566, 568, 568, 570]}, "(ζ, ζ, ζ)": {"ζ = 0": [0, 0, 0, 90, 90, 90, 106, 106, 106, 113, 113, 113, 131, 131, 140, 140, 140, 165, 165, 165, 171, 171, 171, 180, 180, 181, 181, 181, 183, 183, 183, 185, 208, 208, 208, 210, 215, 215, 215, 215, 228, 228, 228, 237, 237, 237, 238, 238, 238, 258, 258, 260, 260, 260, 265, 265, 265, 266, 266, 266, 272, 272, 272, 279, 298, 298, 298, 307, 307, 432, 432, 432, 477, 495, 495, 523, 523, 523, 555, 555, 555, 570, 570, 570, 576, 576, 576], "ζ = 1/4*": [40, 40, 73, 87, 89, 89, 96, 96, 116, 119, 119, 120, 136, 136, 142, 142, 143, 156, 156, 165, 166, 170, 170, 176, 176, 182, 187, 187, 188, 191, 191, 196, 205, 205, 209, 212, 212, 212, 213, 219, 219, 226, 226, 229, 233, 233, 238, 239, 239, 250, 250, 255, 259, 259, 262, 262, 263, 266, 270, 270, 272, 273, 273, 281, 294, 299, 299, 306, 306, 441, 452, 452, 473, 493, 493, 524, 530, 530, 549, 553, 553, 566, 566, 568, 573, 573, 577], "ζ = 1/2": [56, 71, 71, 78, 78, 89, 89, 118, 122, 122, 122, 139, 139, 142, 142, 142, 149, 149, 159, 160, 167, 169, 169, 173, 173, 185, 192, 194, 194, 196, 199, 199, 203, 203, 204, 208, 208, 209, 210, 215, 223, 223, 225, 225, 226, 226, 235, 241, 241, 241, 241, 252, 259, 259, 260, 260, 261, 267, 272, 272, 272, 274, 274, 278, 294, 301, 301, 304, 304, 451, 469, 479, 479, 483, 483, 526, 540, 543, 543, 546, 546, 561, 561, 567, 570, 570, 577]}}, "density_of_states": {"bin_width_cm-1": 40, "percent_of_modes": [0, 3, 8, 12, 14, 20, 17, 7, 0, 0, 0, 4, 3, 8, 6]}, "mean_frequency_cm-1": 267, "mean_frequency_by_element_cm-1": {"Co": 212, "Ga": 155, "B": 497}, "debye_temperature_of_the_mean_frequency_K": 512, "widest_gap_cm-1": 115, "branch_groups": [{"branches": 69, "range_cm-1": [0, 317], "kinetic_energy_percent": {"Co": 89}}, {"branches": 6, "range_cm-1": [432, 495], "kinetic_energy_percent": {"B": 89, "Co": 11}}, {"branches": 12, "range_cm-1": [519, 577], "kinetic_energy_percent": {"B": 92}}], "zero_point_energy_meV_per_atom": 49.6, "vibrational_free_energy_meV_per_atom": {"50 K": 49, "100 K": 48, "200 K": 36, "298 K": 15, "600 K": -88, "1000 K": -283}, "vibrational_entropy_J_per_K_mol_atoms": {"50 K": 1.4, "100 K": 6.1, "200 K": 16.3, "298 K": 24.3, "600 K": 40.2, "1000 K": 52.6}, "isochoric_heat_capacity_J_per_K_mol_atoms": {"50 K": 3.5, "100 K": 10.7, "200 K": 18.3, "298 K": 21.3, "600 K": 23.9, "1000 K": 24.6}, "isochoric_specific_heat_at_298_K_J_per_g_K": 0.428, "mean_on_site_force_constant_N_per_m": {"Co": 177, "Ga": 123, "B": 164}, "rms_displacement_along_one_axis_at_298_K_Å": {"Co": 0.071, "Ga": 0.095, "B": 0.076}, "rms_displacement_along_one_axis_at_0_K_Å": {"Co": 0.04, "Ga": 0.045, "B": 0.059}}, "structure": {"cell": {"a": 10.395}, "sites": [["Co", "4a", 0, 0, 0], ["Co", "32f", 0.3818, 0.3818, 0.3818], ["Co", "48h", 0, 0.1703, 0.1703], ["Ga", "8c", 0.25, 0.25, 0.25], ["B", "24e", 0.2779, 0, 0]], "relaxed_in": "r²SCAN", "starting_structure": "a calculated one from the Materials Project"}, "ground_state": {"method": "r²SCAN", "program": "dft", "energy_above_hull_meV_per_atom": 33, "magnetic_order": "ferromagnetic"}, "notes_on_the_results": {"notes": ["The zone's boundary is listed only where a wave doubles the cell. The softest mode there has 52% of its kinetic energy on Ga and 48% on Co, and moves the atoms mostly along the wavevector. Ga moves furthest.", "The forces are those of its calculated ferromagnetic order at 0 K."]}, "run_times": {"this_property": ["r²SCAN single point, 7 runs (29 atoms, 8×8×8 k-mesh, spin-polarised): 39 s to 9.4 min each on 16 vCPUs (AMD EPYC), summing to 53 min.", "r²SCAN single point, 19 runs (58 atoms, 256 k-points, spin-polarised): 17 to 22 min each on 32 vCPUs (AMD EPYC), summing to 6.1 h.", "phonopy, phonon spectrum and thermal properties from given force constants (29 atoms): 2 s on 4 vCPUs (Intel Xeon).", "phonopy, phonon density of states from given force constants (29 atoms): 2 s on 4 vCPUs (Intel Xeon).", "phonopy, phonon dispersion from given force constants (29 atoms): 1 s on 4 vCPUs (Intel Xeon).", "Together these used 210 vCPU-hours."]}}